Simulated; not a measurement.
{"formula": "CsRu2As2", "space_group": "I4/mmm", "property": "Bader charges", "method": {"name": "r²SCAN, with Bader's analysis of the density", "program": "our DFT code", "known_error": "In our tests on over 100 crystals, our DFT code's and VASP's mean charges of an element differed by 0.01 e in the median, and by about 0.3 e at most, in perchlorates, where our DFT code's match a calculation with all the electrons."}, "notes": ["A Bader charge is not an oxidation state: in a salt it's usually smaller, and in an alloy it also counts how the atoms share the space.", "Our own script averages the atoms' charges, and gives any maximum of the density on a bond between two like atoms of a non-metal or metalloid to those atoms.", "Electrons between the atoms, as in an electride, count as an atom's unless the density has a maximum there."], "structure": {"cell": {"a": 4.062, "c": 14.751}, "sites": [["Cs", "2a", 0, 0, 0], ["Ru", "4d", 0, 0.5, 0.25], ["As", "4e", 0, 0, 0.339]], "relaxed_in": "r²SCAN", "starting_structure": "a calculated one from the Materials Project"}, "values": {"mean_charges_e": {"Cs": 0.75, "Ru": -0.05, "As": -0.32}, "mean_basin_volumes_Å3": {"Cs": 34.9, "Ru": 18.9, "As": 24.6}}, "ground_state": {"method": "r²SCAN", "program": "our DFT code", "energy_above_hull_meV_per_atom": 0, "magnetic_order": "none"}, "run_times": {"this_property": ["Our DFT code, r²SCAN single point with Bader charges (5 atoms, 800 k-points): 16 s on 4 vCPUs (AMD EPYC)."]}}